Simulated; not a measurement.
{"formula": "Ce8TiS17", "space_group": "C2/m", "property": "magnetic ground state among collinear orders", "method": {"name": "r²SCAN", "program": "dft", "known_error": "On compounds of Ce, Yb and the actinides in our tests, it told rightly whether a magnet has a net moment or is an antiferromagnet in 29 of 41, and gave moments to 30 of 43 that have no magnetic order. Its competing phases and elements may have used any of our builds. Put on one zero, their energies agreed within 0.13 meV per atom in nine of ten, but about one magnetic run in fifty ended in another state."}, "notes": ["The moments are spins alone, and a site's is that within a sphere whose radius is about 0.4 of its atom's shortest bond.", "A label such as Ce2 counts that element's sites, in the structure's order.", "r²SCAN leaves the 4f electron of trivalent Ce at the Fermi level, which can make an insulator a metal. A partly filled 4f shell has several states in r²SCAN, and a calculation can end in one that is up to 0.1 eV per atom above the lowest.", "Beside the open 4f shell of trivalent Ce, Eu or Yb, the gap in r²SCAN usually opens at the 4f levels, and was 4 to 8 times too narrow in our tests on five oxides.", "The moment on Ce is the spin alone, without the orbital moment, which opposes the spin and is usually larger."], "caution": "Some of these results are doubtful; see the notes after them.", "structure": {"cell": {"a": 13.394, "b": 8.578, "c": 10.578, "beta": 100.67}, "sites": [["Ce", "4i", 0.2067, 0, 0.4583], ["Ce", "4i", 0.3167, 0, 0.9776], ["Ce", "8j", 0.0584, 0.2464, 0.7037], ["Ti", "2a", 0, 0, 0], ["S", "2c", 0, 0, 0.5], ["S", "4i", 0.0596, 0, 0.2256], ["S", "4i", 0.2074, 0, 0.7206], ["S", "4i", 0.3021, 0, 0.2459], ["S", "4i", 0.4803, 0, 0.8305], ["S", "8j", 0.1274, 0.3022, 0.4669], ["S", "8j", 0.1288, 0.1897, 0.9714]], "relaxed_in": "r²SCAN", "starting_structure": "a guess, made by putting other elements into another crystal's structure, and relaxing or resizing it with learned potentials"}, "values": {"magnetic_order": "antiferromagnetic", "kind_of_order_is_decided_in_this_method": true, "net_moment_μB_per_formula_unit": 0.0, "site_moments_μB": {"Ce2": [0.59, -0.59], "Ce3": [0.52, -0.52, 0.0]}, "list_of_orders": [{"order": "spins opposed in none of the Ce2–Ce3 pairs at 4.12 Å, none of the Ce3–Ce3 pairs at 4.29 Å, none of the Ce2–Ce3 pairs at 4.60 Å, all of the Ce2–Ce2 pairs at 4.82 Å and none of the Ce3–Ce3 pairs at 6.02 Å", "energy_meV_per_magnetic_atom": -0.1}, {"order": "parallel spins", "energy_meV_per_magnetic_atom": 0}, {"order": "the ground state's order (spins opposed in none of the Ce2–Ce3 pairs at 4.12 Å, all of the Ce3–Ce3 pairs at 4.29 Å, all of the Ce2–Ce3 pairs at 4.60 Å and all of the Ce2–Ce2 pairs at 4.82 Å)", "energy_meV_per_magnetic_atom": 1.8}, {"order": "spins opposed in none of the Ce2–Ce3 pairs at 4.12 Å, all at 4.60 Å, all of the Ce2–Ce2 pairs at 4.82 Å and all of the Ce3–Ce3 pairs at 6.02 Å", "energy_meV_per_magnetic_atom": 2.6}]}, "ground_state": {"method": "r²SCAN", "program": "dft", "energy_above_hull_meV_per_atom": 13}, "notes_on_the_results": {"notes": ["By their coarse meshes of k-points, the list's energies can be several meV off.", "Spins are parallel out to 4.10 Å, and opposed in all of the Ce3–Ce3 pairs at 4.30 Å and in all of the Ce2–Ce3 pairs at 4.60 Å. The spins form alternating (210) layers, 1.2 to 1.4 Å apart.", "This is the lowest state found from 27 collinear starts. The list's distances and energies, per magnetic atom, are from rougher runs with fewer k-points, on the structure relaxed from parallel spins. With the two compared states relaxed and with the full k-points, this state lies 3.6 meV per magnetic atom below parallel spins. The order that is lowest in the list has no final run to set against this one, so the pattern of the opposed spins is in doubt. The list leaves out further states, from +4.9 up. The atoms that count as magnetic here are half of the Ce.", "In its magnetic order, a distortion shifts atoms by up to 0.03 Å, which is averaged out in the structure that is given. Before that averaging, half of Ce3 has 8 S at 2.79 to 2.98 Å and half has 8 S at 2.84 to 3.05 Å."]}}